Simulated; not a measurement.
{"formula": "WOCl4", "space_group": "I4", "property": "relaxed structure and ground state", "method": {"name": "revPBE+D3", "program": "dft", "in_general": "The crystal is relaxed with density functional theory in a plane-wave PAW code, using revPBE+D3, with spin. That is revPBE, a GGA functional, with the D3(BJ) correction for dispersion forces. DFT starts from a learned potential's guess (PET-MAD or PET-OMat) where that lies near the starting structure, and from the starting structure too where the guess goes far. A few collinear magnetic orders are tried wherever a moment survives, and the relaxation keeps the starting symmetry unless such an order lowers it. All this is at 0 K, for perfectly ordered crystals, without zero-point energy, spin–orbit coupling or a Hubbard U."}, "caution": "Some of these results are doubtful; see the notes after them.", "structure": {"cell": {"a": 8.398, "c": 3.944}, "sites": [["W", "2a", 0, 0, 0], ["O", "2a", 0, 0, 0.442], ["Cl", "8c", 0.0717, 0.7377, 0.9252]], "relaxed_in": "revPBE+D3", "starting_structure": "a measured one from the Crystallography Open Database", "before_relaxation": {"space_group": "I4", "cell": {"a": 8.48, "c": 3.995}, "sites": [["W", "2a", 0, 0, 0], ["O", "2a", 0, 0, 0.455], ["Cl", "8c", 0.0669, 0.7416, 0.9211]]}}, "values": {"volume_Å3_per_atom": 23.18, "density_g_per_cm3": 4.08, "formation_energy_eV_per_atom": -1.276, "band_gap_eV": 1.91, "least_direct_gap_eV": 2.03, "magnetic_order": "none"}, "measured": ["Measured at an unlisted temperature: a = 8.480 Å and c = 3.995 Å (Hess and Hartung, Zeitschrift für anorganische und allgemeine Chemie 344, 157, 1966; COD 1537407). The relaxed volume is 3.2% smaller. In the measured cell, the relaxed fractional coordinates put every atom within 0.06 Å of its measured place."], "notes_on_the_results": {"notes": ["Relaxed WOCl₄: space group I4, 6 atoms in the primitive cell, 23.18 Å³ per atom, 4.08 g/cm³", "Neighbours: W has 2 O at 1.74 and 2.20 Å and 4 Cl at 2.30 Å [WO₂Cl₄ octahedron, uneven bonds, angles 83 to 97°]. O has 2 W at 1.74 and 2.20 Å (180° apart). Cl has 1 W at 2.30 Å. The shortest W–W distance is 3.94 Å.", "The strongest bonds, judged by their lengths, form chains, and the shortest contact between those is Cl–Cl at 3.55 Å.", "Formation energy: −1.276 eV per atom, from bcc W (space group Im-3m), O₂ molecules and Cl₂ molecules.", "D3's coefficients for W aren't steady in this crystal. As its lengths go from 85% to 102%, their change moves D3's energy by 55 meV per atom, by the program s-dftd3. In our tests of HSE06+D3, crystals in which it moved by over 8 meV per atom typically came out 2% larger in volume than in r²SCAN+rVV10, and others 3% smaller. So this cell and its energy may be false.", "Magnetism: no moments survive from a start with parallel spins.", "Band gap (revPBE+D3): 1.91 eV, indirect, from a point near k = (0.01, 0.71, 0) to Γ. The least direct gap is 2.03 eV, at Γ. Here k is in the reciprocal axes of the conventional cell."], "on_the_method": {"caveats": ["D3's coefficients for W aren't steady in this crystal. As its lengths go from 85% to 102%, their change moves D3's energy by 55 meV per atom, by the program s-dftd3. In our tests of HSE06+D3, crystals in which it moved by over 8 meV per atom typically came out 2% larger in volume than in r²SCAN+rVV10, and others 3% smaller. So this cell and its energy may be false.", "D3's coefficients change steeply with this crystal's size, which may have given it a false cell, energy, modulus or magnetic order."]}}, "run_times": {"this_calculation": ["revPBE+D3 single point (6 atoms, 81 k-points, spin-polarised): 5 s on 4 vCPUs (AMD EPYC).", "revPBE+D3 relaxation, 2 runs (6 atoms): 8 s (320 k-points, 2 steps) and 24 s (81 k-points, 10 steps) on 4 vCPUs (AMD EPYC).", "revPBE+D3 single point with band energies, 3 runs (6 atoms, 81 k-points): from 2 s (bands at 13 k-points) to 5 s (bands at 80 k-points) on 4 vCPUs (AMD EPYC), summing to 9 s.", "s-dftd3, D3 dispersion energies at several volumes (6 atoms): 1 s on 4 vCPUs (AMD EPYC).", "Together these used 3.1 vCPU-minutes."]}}